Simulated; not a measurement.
{"formula": "Ba3CaPd", "space_group": "Pm-3m", "property": "orbital make-up of the electronic states", "method": {"name": "r²SCAN, with Löwdin's projections of the states", "program": "our DFT code", "known_error": "In our tests on 61 crystals, our DFT code and VASP agreed within 0.05 eV on a centre and 1 point on a share nine times in ten, but another choice of orbitals often changes a share by 10 to 60% of itself, and typically moves a centre by 0.1 eV, or by 0.3 for an early metal's d and 0.7 for a metal's p."}, "notes": ["Our DFT code projects the states on free atoms' orbitals, made orthogonal by Löwdin's method, and our own script averages over energy, so counts and shares are approximate.", "A shell's centre is the mean energy of the middle 80% of its filled states, over all its element's atoms, and its marks are the means around their 10% and 90% points. Its count includes its share of the bonds, so a formally empty shell has one too.", "Energies are from the Fermi level, and states are counted down to −12 eV, or −17 for Ba 5p. A shell may have gaps between its marks, so its centre is a mean and needn't be a level. Weight in a distant band can pull a mark far out, and the centre too.", "Densities of states are of both spins, and are converged to about 5%, except beside narrow peaks and in dips. Those at the Fermi level are averaged over about 0.1 eV, so beside a steep edge they take in its tail.", "The rest of the states lies in shells that aren't named, such as most elements' outer s, or in no orbital, as between the atoms. Most metals' empty p shells aren't projected on, so their neighbours' counts and shares take in part of that weight.", "The empty d shells of Ba and Ca are projected on for the shares, and not for the counts.", "The d shells of Ba and Ca are wide enough to take in part of the neighbours' states, so their weight at the Fermi level can be too high.", "These states are calculated without spin–orbit coupling, which would split Ba 5p."], "structure": {"cell": {"a": 6.328}, "sites": [["Ba", "3c", 0, 0.5, 0.5], ["Ca", "1a", 0, 0, 0], ["Pd", "1b", 0.5, 0.5, 0.5]], "relaxed_in": "r²SCAN", "starting_structure": "a calculated one from the Alexandria database"}, "values": {"filled_shells": {"Ba 5p": {"electrons_per_atom": 6.0, "centre_eV": -14.36, "lower_mark_eV": -14.5, "upper_mark_eV": -14.2}, "Pd 4d": {"electrons_per_atom": 9.7, "centre_eV": -2.99, "lower_mark_eV": -3.1, "upper_mark_eV": -2.8}}, "states_at_the_fermi_level_per_eV_per_atom": 0.68, "mean_states_per_eV_per_atom_in_ranges_from_the_fermi_level": {"−1.5 to 0 eV": 0.63, "−0.3 to 0 eV": 0.85, "0 to 0.3 eV": 0.63, "0 to 1.5 eV": 1.64}, "shares_at_the_fermi_level_percent": {"Ba 5d": 59, "Ca 3d": 15, "Pd 4d": 1, "the rest": 25}, "states_at_the_fermi_level_per_eV_per_atom_of_its_element": {"Ba 5d": 0.67, "Ca 3d": 0.51, "Pd 4d": 0.032}}, "ground_state": {"method": "r²SCAN", "program": "our DFT code", "energy_above_hull_meV_per_atom": 58, "magnetic_order": "none"}, "notes_on_the_results": {"notes": ["Within 1.5 eV of the Fermi level the density of states, per eV and atom and averaged over about 0.1 eV, is highest (2.18) at +1.25 eV. Within 1.5 eV of the Fermi level it is lowest (0.029) at −1.05 eV."]}, "run_times": {"this_property": ["Our DFT code, r²SCAN single point with density of states, 2 runs (5 atoms, 6×6×6 k-mesh, 11×11×11 k-mesh for the density of states): 19 s each on 4 vCPUs (AMD EPYC).", "Of these, the runs added for the analysis of the shells (methods run: r²SCAN) used 76 vCPU-seconds.", "Of these, the runs added for the analysis of the Fermi level (methods run: r²SCAN) used 76 vCPU-seconds.", "A calculation may also rest on runs that weren't added for it."]}}